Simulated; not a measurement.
{"formula": "ScMn2Ga5", "space_group": "I4/mmm", "property": "surface energy and work function", "of": {"face": "(1 0 3)", "termination": "half a plane of Ga, with half a plane of Sc at 0.30 Å, half a plane of Ga at 0.59 Å and Mn at 1.17 Å beneath it as cut"}, "method": {"name": "r²SCAN on a slab", "program": "dft", "known_error": "In our r²SCAN tests on four faces of Fe and Ni, work functions were 0.25 to 1.0 eV too low, and Fe's mean surface energy matched measurement; other magnets' are untested."}, "notes": ["The slab was started in the crystal's magnetic order, and no other was tried at the face.", "The surface stress is rough: in our test on one face of a metal, it went from 0.8 to 1.9 N/m with the mesh and the thickness.", "The moments are sizes, for each element's outermost atoms, however deep those lie. Each is within a sphere whose radius is about 0.4 of its atom's shortest bond, so a change in that bond at the face changes the value by that alone.", "The cut isn't flat, but goes round some atoms.", "The cut breaks 20.4 Ga–Ga (2.81 to 2.91 Å), 15.3 Mn–Ga (2.60 to 2.77 Å), 15.3 Sc–Ga (2.81 to 2.91 Å) and 5.1 Mn–Mn (2.82 Å) bonds per nm², for the two new faces together.", "The slab is bare and stoichiometric. A learned potential (PET-OMat) chose its cut and starting positions, from which r²SCAN relaxed it. A reconstruction may have been missed, and no other thickness was tried.", "The remaining notes are on the crystal's structure and ground state.", "r²SCAN can give a metal moments that are too large, or that the real one lacks, and can choose the wrong order."], "structure": {"cell": {"a": 3.974, "c": 15.739}, "sites": [["Sc", "2a", 0, 0, 0], ["Mn", "4e", 0, 0, 0.2416], ["Ga", "2b", 0, 0, 0.5], ["Ga", "8g", 0, 0.5, 0.1354]], "relaxed_in": "r²SCAN", "starting_structure": "a calculated one from the Alexandria database", "slab": {"atoms": 64, "thickness_A": 12.7, "surface_cell": {"a": 3.97, "b": 19.75, "gamma": 90.0}}}, "values": {"surface_energy_J_per_m2": 1.39, "work_function_eV": 4.2, "tensile_surface_stress_averaged_over_directions_N_per_m": 0.9, "outer_atoms_move_out_from_slab_middle_A": {"Ga": 0.04}, "moment_within_spheres_of_topmost_atoms_μB": {"Mn": 3.94}, "their_moment_within_spheres_in_the_crystal_μB": {"Mn": 3.4}}, "ground_state": {"method": "r²SCAN", "program": "dft", "energy_above_hull_meV_per_atom": 6, "magnetic_order": "antiferromagnetic"}, "run_times": {"this_property": ["The learned potential PET-OMat, first guess at the structure, which DFT may not use (16 atoms): 10 s on 4 vCPUs (AMD EPYC).", "The learned potential PET-OMat, screening and relaxations of candidate slabs, 4 runs (at most 96 atoms): from 43 s (1 face) to 3.8 min (13 faces) on 16 vCPUs, summing to 6.9 min.", "r²SCAN relaxation in a fixed cell (16 atoms, 100 k-points, spin-polarised, cell with vacuum, 5 steps): 74 s on 4 vCPUs (Intel Xeon 6975P-C).", "r²SCAN relaxation in a fixed cell (96 atoms, 15 k-points, spin-polarised, cell with vacuum, 6 steps): 7.2 min on 16 vCPUs (AMD EPYC).", "r²SCAN single point (16 atoms, 196 k-points, spin-polarised, cell with vacuum): 62 s on 4 vCPUs (Intel Xeon 6975P-C).", "r²SCAN single point, 3 runs (spin-polarised): from 3 s (16 atoms, 980 k-points) to 13 s (96 atoms, 28 k-points, cell with vacuum) on one H100 GPU, summing to 24 s.", "r²SCAN relaxation in a fixed cell, 2 runs (spin-polarised, cell with vacuum, 6 steps): 6.7 min (64 atoms, 20 k-points) and 7.6 min (48 atoms, 30 k-points) on 16 vCPUs (Intel Xeon).", "r²SCAN single point, 3 runs (spin-polarised): from 1.9 min (48 atoms, 56 k-points, cell with vacuum) to 9.7 min (64 atoms, 42 k-points, cell with vacuum) on 16 vCPUs, summing to 14 min.", "r²SCAN single point (16 atoms, 952 k-points, spin-polarised): 5.4 min on 4 vCPUs (AMD EPYC).", "Together these used 12 vCPU-hours and 24 s of an H100.", "These runs were for 4 cuts of its faces together."]}}